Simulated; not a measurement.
{"formula": "Mg10Zn3Ga3", "space_group": "P-62m", "property": "plasma frequency and Fermi velocity", "method": {"name": "r²SCAN", "program": "The DFT code and BoltzTraP2 26.3.1", "known_error": "In our tests on 28 metals, its plasma frequencies missed the measured ones by 13% in the median and were mostly too high, most of all in the magnets Fe and FeSn, at 1.7 and 2.6 times the measured."}, "notes": ["BoltzTraP2 interpolated the bands from 2592 irreducible k-points. The sums over the Fermi surface are at 300 K, without spin–orbit coupling. The plasma frequency is Drude's, unscreened. All electrons are taken to have one mean free path λ, which isn't calculated. Correlations that make electrons heavier are left out."], "structure": {"cell": {"a": 7.994, "c": 5.662}, "sites": [["Mg", "3f", 0.2454, 0, 0], ["Mg", "3g", 0.7467, 0, 0.5], ["Mg", "4h", "1/3", "2/3", 0.2502], ["Zn", "3f", 0.6, 0, 0], ["Ga", "3g", 0.3928, 0, 0.5]], "relaxed_in": "r²SCAN", "starting_structure": "a calculated one from the Alexandria database"}, "values": {"plasma_frequency_eV": 4.72, "rms_fermi_velocity_1e5_m_per_s": 6.92, "resistivity_times_mean_free_path_1e-16_ohm_m2": 16.2, "lowest_plasma_frequency_eV": 4.59, "highest_plasma_frequency_eV": 4.98, "resistivity_times_mean_free_path_along_best_axis_1e-16_ohm_m2": 14.2, "resistivity_times_mean_free_path_along_worst_axis_1e-16_ohm_m2": 17.4}, "ground_state": {"method": "r²SCAN", "program": "dft", "energy_above_hull_meV_per_atom": 42, "magnetic_order": "none"}, "notes_on_the_results": {"notes": ["The plasma frequency is 4.59 eV in the ab plane and 4.98 along c, with a root mean square of 4.72. On their own k-mesh, these sums have 0.35 states per eV and atom at the Fermi level.", "The resistivity times λ is 17.4 × 10⁻¹⁶ Ω m² in the ab plane and 14.2 along c, with a harmonic mean of 16.2."]}, "run_times": {"this_property": ["r²SCAN single point with band energies, 12 runs (16 atoms, 175 k-points): from 14 s (bands at 84 k-points) to 1.7 min (bands at 1,296 k-points) on 16 vCPUs, summing to 9.1 min.", "BoltzTraP2, band interpolation and Boltzmann transport, 6 runs (16 atoms, 7 bands): from 7 s (35 irreducible k-points) to 74 s (2,592 irreducible k-points) on 4 vCPUs (AMD EPYC), summing to 2.2 min.", "Together these used 2.6 vCPU-hours."]}}